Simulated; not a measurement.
{"film": "amorphous HfSiO₄", "guest": "Al", "charge": "+1", "method": "Plane-wave PAW DFT in our DFT code, at Γ, in fixed periodic cells with one added atom of the guest. Many starts were proposed by a learned potential, and r²SCAN found every structure here, with a cutoff of 330 eV, coarse grids and a held total spin. Energies are single points at those structures, with a free spin and the program's search for lower electronic states, in r²SCAN, r²SCAN+rVV10 and PBEsol at 570 eV, and in HSE06 and DD-PBE0 at 510 eV. (The cutoffs are smooth, and the program's warnings quote their upper ends, 10% higher.) Another method may prefer another site, spin or path than r²SCAN's. DD-PBE0 is PBE0 with 1/ε∞ of exact exchange, here 0.33. A full shell with a wide gap was tested for a magnetic state only in r²SCAN. There is no spin–orbit coupling, and no thermal or zero-point term. A cell's highest filled and lowest empty Kohn–Sham levels are given where they lie at the guest, shifted for its images, which can put them outside the gap.", "cells": "The film is modelled by 6 periodic cells, with no surface, which were chosen from 8 for a low energy, a wide gap and few dangling bonds. First the learned potential PET-MAD-S 1.6 quenched them from the melt at a median rate of about 70 K/ps, with springs to keep hot anions from pairing. r²SCAN, in an earlier build of our DFT code, then aged each by keeping whichever of over 100 local disturbances lowered it, and r²SCAN+rVV10 relaxed it to zero stress. This record uses 3 of them.", "check_against_measurements": "This film and charge haven't been checked. In the method's main check, which it missed, singly charged ions' barriers in SiO₂ and As₂Se₃ were about a quarter too low. Six looser comparisons were from 56% too low to 31% too high, and four disputed or doubtful measurements were missed by factors of 2 to 9.", "known_errors": "Cells' barriers scatter by a median 21% of their mean. A missed chain leaves a barrier too high, and a missed site too low. Searched twice as hard from another seed, 11 barriers under 2.8 eV moved by a mean of 7% (37% at worst). Higher ones are usually too high: 11 moved by a mean of 12% (39% at worst), mostly downwards. The RPA, at r²SCAN's structures, differed from 113 full shells' barriers by a mean of 4%, and VASP's r²SCAN from 14 barriers by 1%. In cells four times as large, 9 barriers at charge +1 moved by a mean of 1.4%, and 3 other saddles weren't found again. Real films have rarer and deeper traps, and other defects, than a few small cells do.", "film_alone": {"atoms_in_a_cell": {"Hf": 18, "O": 72, "Si": 18}, "density_g_per_cm3": 5.52, "r²SCAN_permittivity_at_Γ_as_a_median_of_three_cells": {"static": 8.7, "optical": 3.03}, "gap_at_Γ_eV": {"r²SCAN": 4.81, "r²SCAN+rVV10": 4.77, "PBEsol": 4.25, "HSE06": 5.96, "DD-PBE0": 7.52}}, "definitions": "A cell's barrier is the highest top on the lowest chain of hops found that takes the guest from its lowest site to a site at least 10 Å away, and counts from the lowest site. The search, in r²SCAN, pulled the guest from the low sites in many directions, ran elastic bands between some of them, converged the saddles that mattered, and relaxed to both sides of each. The other methods were run only at the first site and r²SCAN's one or two highest tops, so they can miss their own highest. It's that atom's own barrier, with no field and no other defect. The charge is the whole cell's, and the barrier has no correction for its images. The film's strain energy is that of its atoms as they stand, with the guest taken away, over the untouched film. Its lasting change compares the last site with the first, each emptied and relaxed. Two of the film's atoms count as bonded up to 0.33 Å over their covalent radii's sum, unless both are Si, Ge, B or P and they share two or more N, O or C neighbours. A bond is listed as broken or made only if their distance also changes by over 0.5 Å, and a metal's contacts with metals, Si or Ge aren't listed.", "this_charge's_mean_energy_over_the_stablest_at_mid-gap_eV": {"r²SCAN": 1.8, "HSE06": 2.38}, "mean_barrier_eV": {"r²SCAN": 2.59, "r²SCAN+rVV10": 2.58, "PBEsol": 2.44, "HSE06": 2.54, "DD-PBE0": 2.59}, "methods_spread_percent_of_r²SCAN's": 6, "methods_agree_on_the_cells'_order": true, "rates": {"about": "log₁₀ of the rate a second of such a move, from each method's mean barrier, with an assumed prefactor of 10¹³ a second, no field, and the film and the charge unchanged. An error of 0.2 eV is 1.5 powers of ten at 400 °C.", "100 °C": {"r²SCAN": -22.0, "r²SCAN+rVV10": -21.8, "PBEsol": -20.0, "HSE06": -21.3, "DD-PBE0": -22.0, "r²SCAN's_slowest_and_fastest_cells": [-30.3, -13.5]}, "400 °C": {"r²SCAN": -6.4, "r²SCAN+rVV10": -6.3, "PBEsol": -5.3, "HSE06": -6.0, "DD-PBE0": -6.4, "r²SCAN's_slowest_and_fastest_cells": [-11.0, -1.7]}}, "by_cell": {"cell 1": {"search": "12 paths that a learned potential proposed, 615 pulls (128 of them drawing together atoms of the film that had lost a bond) and 24 bands met 420 sites and 91 converged saddles, in 32,513 force calls, of which the last 3,912 gained little or nothing.", "barrier_eV": {"r²SCAN": 3.21, "r²SCAN+rVV10": 3.18, "PBEsol": 2.95, "HSE06": 3.27, "DD-PBE0": 3.38, "RPA on r²SCAN's orbitals, at Γ only, with a screening cutoff of 400 eV": 3.35}, "r²SCAN": {"lowest_site": {"film's_bonds_changed": {"broken": {"Hf–O": 9, "Si–O": 2}, "made": {"Hf–O": 14, "Si–Si": 1}}, "neighbours_Å": "O 1.80, O 1.82, O 1.84, O 1.85, O 1.96", "cell's_moment_μB": 0, "film's_strain_energy_eV": 10.35, "atoms_within_3.6_Å_of_the_guest_xyz": "O 0.60 1.56 -0.66; O -1.43 -0.92 0.64; O 1.40 -1.01 0.62; O -0.18 -0.43 -1.79; O 0.07 0.92 1.73; Si -1.47 -2.55 0.22; Hf 1.14 2.64 0.93; Si 1.57 -2.64 0.29; Hf 1.46 1.01 -2.56; Hf 1.68 -0.30 2.63; Hf -1.83 0.13 2.54; Si -1.14 -1.60 -2.47; O 0.03 -3.15 0.30; O -0.20 -1.29 3.08; O -1.92 -2.47 -1.33; O 2.61 1.51 1.72; O 3.19 0.71 -1.50"}, "highest_top": {"distance_from_the_lowest_site_Å": 2.9, "film's_bonds_changed_since_then": {"broken": {"Hf–O": 10}, "made": {"Hf–O": 8}}, "neighbours_Å": "O 1.78, O 1.84, O 1.88, O 2.03, O 2.35", "guest's_Bader_charge_e": 2.59, "cell's_moment_μB": 0, "film's_strain_energy_eV": 10.97, "atoms_within_3.6_Å_of_the_guest_xyz": "O 0.58 -1.68 0.12; O 1.71 0.52 -0.44; O -0.14 1.85 0.26; O -1.96 -0.42 0.28; O -1.22 -0.07 -2.01; O 1.58 0.16 1.97; Si 1.47 2.13 -0.30; Si -2.23 -1.18 -1.28; Hf 2.69 -1.17 0.78; Si -0.28 -3.09 -0.24; O -1.43 -2.57 -1.28; Si -1.42 2.91 0.69; Si -3.21 0.57 0.91; O -2.75 2.04 0.43"}, "hops": [{"top_eV": 2.89, "neighbours_at_the_top_Å": "O 1.69, O 1.73, O 1.74, O 2.33", "next_site_eV": 1.99, "neighbours_there_Å": "O 1.76, O 1.79, O 1.82, O 1.98", "guest_moves_Å": 1.7, "film's_largest_move_Å": 1.9, "lesser_sites_passed": 2}, {"top_eV": 3.21, "neighbours_at_the_top_Å": "O 1.78, O 1.84, O 1.88, O 2.03, O 2.35", "next_site_eV": 1.41, "neighbours_there_Å": "O 1.72, O 1.78, O 1.80, O 1.93", "guest_moves_Å": 4.8, "film's_largest_move_Å": 1.2, "lesser_sites_passed": 8}, {"top_eV": 2.92, "neighbours_at_the_top_Å": "O 1.70, O 1.72, O 1.79", "next_site_eV": 1.39, "neighbours_there_Å": "O 1.68, O 1.74, O 1.82, O 1.85", "guest_moves_Å": 2.4, "film's_largest_move_Å": 1.2, "lesser_sites_passed": 4}, {"top_eV": 2.94, "neighbours_at_the_top_Å": "O 1.66, O 1.80, O 1.81, O 2.16, O 2.29", "next_site_eV": 1.43, "neighbours_there_Å": "O 1.77, O 1.78, O 1.80, Si 2.38", "guest_moves_Å": 2.3, "film's_largest_move_Å": 1.7, "lesser_sites_passed": 5}, {"top_eV": 3.09, "neighbours_at_the_top_Å": "O 1.86, O 1.87, Si 2.74", "next_site_eV": 1.91, "neighbours_there_Å": "O 2.04", "guest_moves_Å": 6.0, "film's_largest_move_Å": 1.1, "lesser_sites_passed": 2}, {"top_eV": 3.03, "neighbours_at_the_top_Å": "O 2.02, O 2.10, O 2.43, Hf 3.21", "next_site_eV": 0.99, "neighbours_there_Å": "O 1.80, O 1.83, O 1.83, Si 2.45", "guest_moves_Å": 5.4, "film's_largest_move_Å": 1.2, "lesser_sites_passed": 5}], "film's_bonds_changed_at_the_end": {"broken": {"Hf–O": 18, "Si–O": 1, "Si–Si": 1}, "made": {"Hf–O": 10, "Si–O": 2}}, "lasting_change_in_the_film_eV": -0.99}}, "cell 2": {"search": "258 pulls and 9 bands met 112 sites and 22 converged saddles, in 8,300 force calls, of which the last 3,965 gained little or nothing.", "barrier_eV": {"r²SCAN": 1.96, "r²SCAN+rVV10": 1.96, "PBEsol": 1.77, "HSE06": 1.82, "DD-PBE0": 1.83}, "r²SCAN": {"lowest_site": {"film's_bonds_changed": {"broken": {"Hf–O": 1, "Si–O": 1}, "made": {"Hf–O": 2}}, "neighbours_Å": "O 1.75, O 1.78, O 1.83, O 1.91", "guest's_Bader_charge_e": 2.58, "cell's_moment_μB": 0, "film's_strain_energy_eV": 9.77, "atoms_within_3.6_Å_of_the_guest_xyz": "O 1.57 0.23 0.74; O -0.08 1.15 -1.35; O -1.17 0.46 1.32; O -1.21 -1.47 -0.23; O 0.92 -2.49 -0.77; Hf -2.92 -0.59 0.62; Si -0.55 -3.01 -0.25; Si -1.02 1.30 2.75; O -3.01 0.97 -0.59; Hf 2.78 1.74 0.00; Hf -1.95 2.52 -1.45; O 1.55 3.12 0.49"}, "highest_top": {"distance_from_the_lowest_site_Å": 3.9, "film's_bonds_changed_since_then": {"broken": {"Hf–O": 1}, "made": {"Si–O": 1}}, "neighbours_Å": "O 1.92, O 1.93", "guest's_Bader_charge_e": 1.18, "cell's_moment_μB": 0, "highest_filled_level": {"over_the_film's_valence_edge_eV": 1.98, "share_on_the_guest": 0.54}, "film's_strain_energy_eV": 1.36, "atoms_within_3.6_Å_of_the_guest_xyz": "O -0.29 0.41 -1.85; O -1.92 0.04 0.09; O 0.07 -1.29 2.30; Hf 1.31 -0.61 -2.58; Hf -2.11 1.37 -1.57; O 2.44 -1.55 -0.93; O 0.79 1.22 2.80; Si -2.91 -1.26 0.33; O 0.01 -3.17 0.60; Si -0.78 -2.62 1.88; Si 0.08 -0.10 3.38; O -2.26 -2.14 1.50; O -1.11 3.13 -1.16"}, "hops": [{"top_eV": 0.91, "neighbours_at_the_top_Å": "O 1.78, O 1.82, O 2.12, O 2.42, Si 2.63", "next_site_eV": 0.29, "neighbours_there_Å": "O 1.77, O 1.77, O 1.96, Si 2.44", "guest_moves_Å": 1.7, "film's_largest_move_Å": 0.7, "lesser_sites_passed": 2}, {"top_eV": 1.92, "neighbours_at_the_top_Å": "O 1.79, O 2.31, Si 2.72", "next_site_eV": 0.83, "neighbours_there_Å": "O 1.77, O 2.12, Hf 2.79", "guest_moves_Å": 1.7, "film's_largest_move_Å": 1.1}, {"top_eV": 1.3, "neighbours_at_the_top_Å": "O 1.80", "next_site_eV": 0.75, "neighbours_there_Å": "O 1.76, O 1.85, Hf 2.86, Hf 3.31", "guest_moves_Å": 1.9, "film's_largest_move_Å": 1.2}, {"top_eV": 1.96, "neighbours_at_the_top_Å": "O 1.92, O 1.93", "next_site_eV": 0.94, "neighbours_there_Å": "O 1.91, O 1.94, Hf 3.50", "guest_moves_Å": 5.5, "film's_largest_move_Å": 1.2, "lesser_sites_passed": 3}, {"top_eV": 1.87, "neighbours_at_the_top_Å": "O 1.85, O 1.94, O 2.34, Hf 2.70", "next_site_eV": 1.64, "neighbours_there_Å": "O 1.87, O 1.91, O 1.94, Hf 2.80", "guest_moves_Å": 3.6, "film's_largest_move_Å": 0.7, "lesser_sites_passed": 3}, {"top_eV": 1.95, "neighbours_at_the_top_Å": "O 1.86, O 1.90, O 2.42, Hf 2.74", "next_site_eV": 1.17, "neighbours_there_Å": "O 1.86, O 1.97, O 1.98, Hf 2.93", "guest_moves_Å": 2.0, "film's_largest_move_Å": 0.7}], "film's_bonds_changed_at_the_end": {"broken": {"Hf–O": 4}, "made": {"Hf–O": 2, "Si–O": 1}}, "lasting_change_in_the_film_eV": 0.0}}, "cell 3": {"search": "8 paths that a learned potential proposed, 276 pulls and 8 bands met 147 sites and 38 converged saddles, in 11,757 force calls, of which the last 3,752 gained little or nothing.", "barrier_eV": {"r²SCAN": 2.61, "r²SCAN+rVV10": 2.58, "PBEsol": 2.6, "HSE06": 2.54, "DD-PBE0": 2.55}, "r²SCAN": {"lowest_site": {"film's_bonds_changed": {"broken": {"Hf–O": 3}, "made": {"Hf–O": 1}}, "neighbours_Å": "O 1.74, O 1.77, O 1.81, O 1.82", "guest's_Bader_charge_e": 2.59, "cell's_moment_μB": 0, "film's_strain_energy_eV": 9.57, "atoms_within_3.6_Å_of_the_guest_xyz": "O -1.49 0.79 -0.40; O 1.02 -0.22 -1.44; O 0.77 0.88 1.38; O -0.66 -1.57 0.63; Si -2.03 -1.39 1.57; Si 2.65 -0.43 -1.62; Si 1.70 0.60 2.75; Si -2.37 2.36 0.17; O -1.80 -0.42 2.82; O -0.98 3.23 0.22; Hf -0.02 2.97 1.87; Hf -2.79 0.67 -2.07; O -3.35 -0.86 0.81; O 3.42 0.66 -0.74; O -2.40 1.88 1.84; O -2.77 -1.30 -1.87"}, "highest_top": {"distance_from_the_lowest_site_Å": 8.9, "film's_bonds_changed_since_then": {"broken": {"Hf–O": 9}, "made": {"Hf–O": 8}}, "neighbours_Å": "O 1.77, O 1.94", "guest's_Bader_charge_e": 1.28, "cell's_moment_μB": 0, "highest_filled_level": {"over_the_film's_valence_edge_eV": 1.9, "share_on_the_guest": 0.48}, "film's_strain_energy_eV": 2.25, "atoms_within_3.6_Å_of_the_guest_xyz": "O 0.89 -0.98 -1.18; O -1.73 0.83 -0.33; Hf 1.46 -2.31 0.49; Si -2.34 0.33 -1.85; O -1.03 0.67 -2.79; Si -1.88 2.43 0.10; O -2.36 -1.23 -1.60; O 0.59 1.41 2.78; O -1.81 0.28 2.62; O 1.94 -1.35 2.23; O -0.79 3.07 -0.85; Si -0.98 1.62 2.87; O -0.09 -3.47 0.50; O -1.61 2.65 1.68"}, "hops": [{"top_eV": 2.25, "neighbours_at_the_top_Å": "O 1.78, O 1.83, O 1.86, O 1.86", "next_site_eV": 0.97, "neighbours_there_Å": "O 1.85, O 1.94, O 2.01, Hf 2.98", "guest_moves_Å": 3.6, "film's_largest_move_Å": 1.3, "lesser_sites_passed": 3}, {"top_eV": 1.58, "neighbours_at_the_top_Å": "O 1.85, O 2.22, Hf 3.27", "next_site_eV": 0.22, "neighbours_there_Å": "O 1.86, O 1.95, O 1.98, Hf 3.07", "guest_moves_Å": 2.5, "film's_largest_move_Å": 0.9}, {"top_eV": 2.49, "neighbours_at_the_top_Å": "O 1.81, O 1.83, O 2.10, Hf 2.66", "next_site_eV": 1.49, "neighbours_there_Å": "O 1.77, O 1.86, O 1.91", "guest_moves_Å": 3.7, "film's_largest_move_Å": 2.8, "lesser_sites_passed": 2}, {"top_eV": 2.41, "neighbours_at_the_top_Å": "O 1.82, O 1.83", "next_site_eV": 0.53, "neighbours_there_Å": "O 1.79, O 1.84, Hf 2.88", "guest_moves_Å": 1.0, "film's_largest_move_Å": 2.1, "lesser_sites_passed": 1}, {"top_eV": 2.61, "neighbours_at_the_top_Å": "O 1.77, O 1.94", "next_site_eV": 1.94, "neighbours_there_Å": "O 1.89, O 1.95, O 1.98", "guest_moves_Å": 3.6, "film's_largest_move_Å": 0.7, "lesser_sites_passed": 1}, {"top_eV": 2.36, "neighbours_at_the_top_Å": "O 1.85, O 2.40, Hf 2.97", "next_site_eV": 2.23, "neighbours_there_Å": "O 1.88, O 1.95, Hf 2.93", "guest_moves_Å": 1.4, "film's_largest_move_Å": 1.0}], "film's_bonds_changed_at_the_end": {"broken": {"Hf–O": 8}, "made": {"Hf–O": 6}}, "lasting_change_in_the_film_eV": 0.46}}}, "run_times": ["further relaxations at one charge, in r²SCAN at the searches' cutoff, in our DFT code, 3 runs (109 atoms): 77 to 97 s each on one H100.", "a stretch of the search for hops, in r²SCAN at the searches' cutoff, in our DFT code, 5 runs (109 atoms): 441 to 3,731 s each on one H100.", "searches for saddles and their ends with a learned potential, and not DFT, 4 runs (109 atoms): 692 to 875 s each on one shared H100.", "saddles from proposed paths, in r²SCAN at the searches' cutoff, in our DFT code, 2 runs (109 atoms): 168 to 388 s each on one H100.", "bands that could complete a lower chain, in r²SCAN at the searches' cutoff, in our DFT code, 2 runs (109 atoms): 40 to 87 s each on one H100.", "single points in r²SCAN, with the search for lower states, in our DFT code, 11 runs (108 to 109 atoms): 119 to 2,756 s each on 8 vCPUs (AMD EPYC, Intel Xeon).", "single points in r²SCAN, then r²SCAN+rVV10, then PBEsol, with the search for lower states, in our DFT code, 9 runs (109 atoms): 193 to 551 s each on 8 vCPUs (AMD EPYC, Intel Xeon).", "single points in HSE06, then DD-PBE0, with the search for lower states, in our DFT code, 9 runs (109 atoms): 17 to 30 s each on one H100.", "relaxations of the film with the guest taken out, in r²SCAN at the searches' cutoff, in our DFT code, 3 runs (108 atoms): 377 to 685 s each on 4 vCPUs (AMD EPYC, AMD EPYC 9755).", "single point with r²SCAN, then the RPA, in our DFT code, 3 runs (109 atoms): 43 to 51 s each on one H100."]}